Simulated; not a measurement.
{"series": "the passivants of one O vacancy (at O125, a vacancy of O) in a stack of amorphous HfO₂ on amorphous In₃GaZn₂O₈, by the passivant", "what_changes": "the passivant", "about": "These values are gathered from the members' own records, and the series may have further members that aren't given here. A pair of members is compared in the methods that have both. The methods disagree on it if two put it in opposite orders, each by more than any stated margin, and it's otherwise too close to tell if one is within that margin. Signs are counted likewise. A percentage is null where the mean size is within the margin. Agreement between methods doesn't show that they're right.", "quantities": [{"quantity": "the binding energy against the free atoms or radicals, in eV, with the Fermi level at mid-gap in amorphous In₃GaZn₂O₈", "methods_and_checks": ["Plane-wave PAW DFT, with waves that fade out about a cutoff of 510 eV and end at 561, the one k-point (¼, ¼, ¼) and 0.01 eV of Gaussian smearing. The meta-GGA r²SCAN and the screened hybrid HSE06 each relaxed all the atoms, at a fixed lattice. The learned potential PET-MAD proposed the forms. Each defect is in its lowest held charge, and a group such as OH is whole unless a note says otherwise. A layer's band edges are calculated apart, in the same functional on a k-mesh, and lined up by the potential at its inner atoms. They are the bulk material's, and lack a thin layer's confinement, though a monolayer's are those of the lone sheet. A crystal's have r²SCAN's shift from spin–orbit coupling, which nothing else has, and a glass's lie in the tails of its bands. Against 10 measured activation energies of H₂'s reaction with dangling bonds and of the H's loss, with zero-point terms, HSE06 was 0.35 eV off on average (16% of their size). That missed our marks, but beat predicting no change between like cases. The others' mean misses were: HISS 0.36 eV (17%), r²SCAN 0.39 eV (18%). At the Si and Ge of a channel, its barriers counted from H₂ in the gas were on average 0.33 eV too low (21%), and its energies to free an H atom 0.48 eV too high (18%). Some of the measured barriers count from H₂ dissolved in the oxide, which could move that first error by 0.1 eV (6%) either way. Those are all in Si, SiGe, SiC or SiO₂, and no other material's, passivant's or step's energy was checked. r²SCAN's anharmonic X–H stretches were on average 2.6% from 12 measured ones, some of them on free surfaces. That failed our check, as it did no better between like cases than predicting no change. Against 10 measured levels of dangling bonds at Si and SiC under SiO₂, HSE06 was 0.58 eV off on average (28% of the gap). That failed our check, as it did no better between like cases than predicting no change. On Si its +1/0 levels were on average 0.31 eV too low (28%), and its 0/−1 levels 0.13 eV too high (12%). Against 46 measured levels of main-group defects in bulk crystals, placed in the middle of such stacks' channels, HSE06 gave a value for 43, and was 0.13 eV off on average (7% of the gap). That missed our marks, but beat predicting no change between like cases. Against 24 measured levels of transition metals placed likewise, HSE06 was 0.18 eV off on average (13% of the gap). That passed our check. Against 9 measured levels in insulators, which are less surely assigned, HSE06 gave a value for 7, and was 0.54 eV off on average (8% of the insulator's calculated gap), mostly too low. That missed our marks, but beat predicting no change between like cases. Against 36 measured valence offsets at insulators, HSE06 was 0.73 eV off on average (36% of their size), mostly too low. That missed our marks, but beat predicting no change between like cases. HSE06's isotropic hyperfine couplings were a median of 22% from 9 measured ones. That missed our marks, but beat predicting no change between like cases."], "members": [{"member": "2 F", "note": "At mid-gap HSE06 has the charge +2 when bare, and 0 with the passivant. Bare: In HSE06's charge +2 the stack has rebonded well beyond the defect, and an atom over 5 Å away has moved by over 1 Å. Its energy and levels include that rearrangement. With the passivant: In HSE06's charge +2 the stack's own anions have bonded to each other (O238–O256), which takes two holes. A level that makes such a bond may be the stack's own, and the search reaches it beside only some defects.", "HSE06": 6.21, "HISS": 6.36, "r²SCAN": 7.54}, {"member": "2 H", "note": "At mid-gap HSE06 has the charge +2 when bare, and +4 with the passivant. In HSE06's charge +4 the passivant has left the vacancy's neighbours, and bonds only to O61 and O99. That charge's energies and levels are those of the open vacancy with the passivant beside it. Bare: In HSE06's charge +2 the stack has rebonded well beyond the defect, and an atom over 5 Å away has moved by over 1 Å. Its energy and levels include that rearrangement. With the passivant: In r²SCAN charge +4 lies 0.13 eV lower, by its relaxation alone, once the defect has moved to a site nearby, which isn't counted here. With the passivant: In HSE06's charge +4, +2 and 0 the stack has rebonded well beyond the defect, and an atom over 5 Å away has moved by over 1 Å. Its energy and levels include that rearrangement."}, {"member": "F", "note": "At mid-gap HSE06 has the charge +2 when bare, and +1 with the passivant. Bare: In HSE06's charge +2 the stack has rebonded well beyond the defect, and an atom over 5 Å away has moved by over 1 Å. Its energy and levels include that rearrangement."}, {"member": "H", "note": "At mid-gap HSE06 has the charge +2 when bare, and +3 with the passivant. In HSE06's charge +3 the passivant has left the vacancy's neighbours, and bonds only to O204. The vacancy has itself moved or spread, so that charge's energies and levels include a rearrangement, which the bare defect's may lack. Bare: In HSE06's charge +2 the stack has rebonded well beyond the defect, and an atom over 5 Å away has moved by over 1 Å. Its energy and levels include that rearrangement. With the passivant: In HSE06 these atoms have left their sites in the clean stack, by up to 1.9 Å: in charge +3, O204. The energies and levels of such a charge include that rearrangement. With the passivant: In HSE06's charge +3 and +1 the stack has rebonded well beyond the defect, and an atom over 5 Å away has moved by over 1 Å. Its energy and levels include that rearrangement.", "HSE06": 4.16, "HISS": 4.3, "r²SCAN": 3.91}, {"member": "N", "note": "At mid-gap HSE06 has the charge +2 when bare, and +5 with the passivant. Bare: In HSE06's charge +2 the stack has rebonded well beyond the defect, and an atom over 5 Å away has moved by over 1 Å. Its energy and levels include that rearrangement. With the passivant: In HSE06 these atoms have left their sites in the clean stack, by up to 2.4 Å: in charge +5, O204. The energies and levels of such a charge include that rearrangement. With the passivant: In charge +4 the atoms ended in different forms in HSE06 and r²SCAN, so part of their difference is one of structure. With the passivant: In HSE06's charge +5, +4, +3, +2 and +1 the stack has rebonded well beyond the defect, and an atom over 5 Å away has moved by over 1 Å. Its energy and levels include that rearrangement. ", "r²SCAN": 2.29}]}, {"quantity": "the energy that passivation takes up, in eV, with atoms exchanged with their elements and the Fermi level at mid-gap in amorphous In₃GaZn₂O₈", "methods_and_checks": ["Plane-wave PAW DFT, with waves that fade out about a cutoff of 510 eV and end at 561, the one k-point (¼, ¼, ¼) and 0.01 eV of Gaussian smearing. The meta-GGA r²SCAN and the screened hybrid HSE06 each relaxed all the atoms, at a fixed lattice. The learned potential PET-MAD proposed the forms. Each defect is in its lowest held charge, and a group such as OH is whole unless a note says otherwise. A layer's band edges are calculated apart, in the same functional on a k-mesh, and lined up by the potential at its inner atoms. They are the bulk material's, and lack a thin layer's confinement, though a monolayer's are those of the lone sheet. A crystal's have r²SCAN's shift from spin–orbit coupling, which nothing else has, and a glass's lie in the tails of its bands. Against 10 measured activation energies of H₂'s reaction with dangling bonds and of the H's loss, with zero-point terms, HSE06 was 0.35 eV off on average (16% of their size). That missed our marks, but beat predicting no change between like cases. The others' mean misses were: HISS 0.36 eV (17%), r²SCAN 0.39 eV (18%). At the Si and Ge of a channel, its barriers counted from H₂ in the gas were on average 0.33 eV too low (21%), and its energies to free an H atom 0.48 eV too high (18%). Some of the measured barriers count from H₂ dissolved in the oxide, which could move that first error by 0.1 eV (6%) either way. Those are all in Si, SiGe, SiC or SiO₂, and no other material's, passivant's or step's energy was checked. r²SCAN's anharmonic X–H stretches were on average 2.6% from 12 measured ones, some of them on free surfaces. That failed our check, as it did no better between like cases than predicting no change. Against 10 measured levels of dangling bonds at Si and SiC under SiO₂, HSE06 was 0.58 eV off on average (28% of the gap). That failed our check, as it did no better between like cases than predicting no change. On Si its +1/0 levels were on average 0.31 eV too low (28%), and its 0/−1 levels 0.13 eV too high (12%). Against 46 measured levels of main-group defects in bulk crystals, placed in the middle of such stacks' channels, HSE06 gave a value for 43, and was 0.13 eV off on average (7% of the gap). That missed our marks, but beat predicting no change between like cases. Against 24 measured levels of transition metals placed likewise, HSE06 was 0.18 eV off on average (13% of the gap). That passed our check. Against 9 measured levels in insulators, which are less surely assigned, HSE06 gave a value for 7, and was 0.54 eV off on average (8% of the insulator's calculated gap), mostly too low. That missed our marks, but beat predicting no change between like cases. Against 36 measured valence offsets at insulators, HSE06 was 0.73 eV off on average (36% of their size), mostly too low. That missed our marks, but beat predicting no change between like cases. HSE06's isotropic hyperfine couplings were a median of 22% from 9 measured ones. That missed our marks, but beat predicting no change between like cases."], "members": [{"member": "2 F", "note": "At mid-gap HSE06 has the charge +2 when bare, and 0 with the passivant. Bare: In HSE06's charge +2 the stack has rebonded well beyond the defect, and an atom over 5 Å away has moved by over 1 Å. Its energy and levels include that rearrangement. With the passivant: In HSE06's charge +2 the stack's own anions have bonded to each other (O238–O256), which takes two holes. A level that makes such a bond may be the stack's own, and the search reaches it beside only some defects."}, {"member": "2 H", "note": "At mid-gap HSE06 has the charge +2 when bare, and +4 with the passivant. In HSE06's charge +4 the passivant has left the vacancy's neighbours, and bonds only to O61 and O99. That charge's energies and levels are those of the open vacancy with the passivant beside it. Bare: In HSE06's charge +2 the stack has rebonded well beyond the defect, and an atom over 5 Å away has moved by over 1 Å. Its energy and levels include that rearrangement. With the passivant: In r²SCAN charge +4 lies 0.13 eV lower, by its relaxation alone, once the defect has moved to a site nearby, which isn't counted here. With the passivant: In HSE06's charge +4, +2 and 0 the stack has rebonded well beyond the defect, and an atom over 5 Å away has moved by over 1 Å. Its energy and levels include that rearrangement."}, {"member": "F", "note": "At mid-gap HSE06 has the charge +2 when bare, and +1 with the passivant. Bare: In HSE06's charge +2 the stack has rebonded well beyond the defect, and an atom over 5 Å away has moved by over 1 Å. Its energy and levels include that rearrangement."}, {"member": "H", "note": "At mid-gap HSE06 has the charge +2 when bare, and +3 with the passivant. In HSE06's charge +3 the passivant has left the vacancy's neighbours, and bonds only to O204. The vacancy has itself moved or spread, so that charge's energies and levels include a rearrangement, which the bare defect's may lack. Bare: In HSE06's charge +2 the stack has rebonded well beyond the defect, and an atom over 5 Å away has moved by over 1 Å. Its energy and levels include that rearrangement. With the passivant: In HSE06 these atoms have left their sites in the clean stack, by up to 1.9 Å: in charge +3, O204. The energies and levels of such a charge include that rearrangement. With the passivant: In HSE06's charge +3 and +1 the stack has rebonded well beyond the defect, and an atom over 5 Å away has moved by over 1 Å. Its energy and levels include that rearrangement.", "HSE06": -1.89, "HISS": -2.04, "r²SCAN": -1.58}, {"member": "N", "note": "At mid-gap HSE06 has the charge +2 when bare, and +5 with the passivant. Bare: In HSE06's charge +2 the stack has rebonded well beyond the defect, and an atom over 5 Å away has moved by over 1 Å. Its energy and levels include that rearrangement. With the passivant: In HSE06 these atoms have left their sites in the clean stack, by up to 2.4 Å: in charge +5, O204. The energies and levels of such a charge include that rearrangement. With the passivant: In charge +4 the atoms ended in different forms in HSE06 and r²SCAN, so part of their difference is one of structure. With the passivant: In HSE06's charge +5, +4, +3, +2 and +1 the stack has rebonded well beyond the defect, and an atom over 5 Å away has moved by over 1 Å. Its energy and levels include that rearrangement. ", "r²SCAN": 2.5}]}, {"quantity": "the level +2/0 with the passivant, in eV over the valence edge of amorphous In₃GaZn₂O₈", "methods_and_checks": ["Plane-wave PAW DFT, with waves that fade out about a cutoff of 510 eV and end at 561, the one k-point (¼, ¼, ¼) and 0.01 eV of Gaussian smearing. The meta-GGA r²SCAN and the screened hybrid HSE06 each relaxed all the atoms, at a fixed lattice. The learned potential PET-MAD proposed the forms. Each defect is in its lowest held charge, and a group such as OH is whole unless a note says otherwise. A layer's band edges are calculated apart, in the same functional on a k-mesh, and lined up by the potential at its inner atoms. They are the bulk material's, and lack a thin layer's confinement, though a monolayer's are those of the lone sheet. A crystal's have r²SCAN's shift from spin–orbit coupling, which nothing else has, and a glass's lie in the tails of its bands. Against 10 measured activation energies of H₂'s reaction with dangling bonds and of the H's loss, with zero-point terms, HSE06 was 0.35 eV off on average (16% of their size). That missed our marks, but beat predicting no change between like cases. The others' mean misses were: HISS 0.36 eV (17%), r²SCAN 0.39 eV (18%). At the Si and Ge of a channel, its barriers counted from H₂ in the gas were on average 0.33 eV too low (21%), and its energies to free an H atom 0.48 eV too high (18%). Some of the measured barriers count from H₂ dissolved in the oxide, which could move that first error by 0.1 eV (6%) either way. Those are all in Si, SiGe, SiC or SiO₂, and no other material's, passivant's or step's energy was checked. r²SCAN's anharmonic X–H stretches were on average 2.6% from 12 measured ones, some of them on free surfaces. That failed our check, as it did no better between like cases than predicting no change. Against 10 measured levels of dangling bonds at Si and SiC under SiO₂, HSE06 was 0.58 eV off on average (28% of the gap). That failed our check, as it did no better between like cases than predicting no change. On Si its +1/0 levels were on average 0.31 eV too low (28%), and its 0/−1 levels 0.13 eV too high (12%). Against 46 measured levels of main-group defects in bulk crystals, placed in the middle of such stacks' channels, HSE06 gave a value for 43, and was 0.13 eV off on average (7% of the gap). That missed our marks, but beat predicting no change between like cases. Against 24 measured levels of transition metals placed likewise, HSE06 was 0.18 eV off on average (13% of the gap). That passed our check. Against 9 measured levels in insulators, which are less surely assigned, HSE06 gave a value for 7, and was 0.54 eV off on average (8% of the insulator's calculated gap), mostly too low. That missed our marks, but beat predicting no change between like cases. Against 36 measured valence offsets at insulators, HSE06 was 0.73 eV off on average (36% of their size), mostly too low. That missed our marks, but beat predicting no change between like cases. HSE06's isotropic hyperfine couplings were a median of 22% from 9 measured ones. That missed our marks, but beat predicting no change between like cases."], "members": [{"member": "2 F", "note": "Bare: In HSE06's charge +2 the stack has rebonded well beyond the defect, and an atom over 5 Å away has moved by over 1 Å. Its energy and levels include that rearrangement. With the passivant: In HSE06's charge +2 the stack's own anions have bonded to each other (O238–O256), which takes two holes. A level that makes such a bond may be the stack's own, and the search reaches it beside only some defects.", "HSE06": 0.64, "HISS": 1.0, "TASK": -0.28, "r²SCAN": -0.22}, {"member": "2 H", "note": "In HSE06's charge +4 the passivant has left the vacancy's neighbours, and bonds only to O61 and O99. That charge's energies and levels are those of the open vacancy with the passivant beside it. Bare: In HSE06's charge +2 the stack has rebonded well beyond the defect, and an atom over 5 Å away has moved by over 1 Å. Its energy and levels include that rearrangement. With the passivant: In r²SCAN charge +4 lies 0.13 eV lower, by its relaxation alone, once the defect has moved to a site nearby, which isn't counted here. With the passivant: In HSE06's charge +4, +2 and 0 the stack has rebonded well beyond the defect, and an atom over 5 Å away has moved by over 1 Å. Its energy and levels include that rearrangement."}]}, {"quantity": "the level +4/+2 with the passivant, in eV over the valence edge of amorphous In₃GaZn₂O₈", "methods_and_checks": ["Plane-wave PAW DFT, with waves that fade out about a cutoff of 510 eV and end at 561, the one k-point (¼, ¼, ¼) and 0.01 eV of Gaussian smearing. The meta-GGA r²SCAN and the screened hybrid HSE06 each relaxed all the atoms, at a fixed lattice. The learned potential PET-MAD proposed the forms. Each defect is in its lowest held charge, and a group such as OH is whole unless a note says otherwise. A layer's band edges are calculated apart, in the same functional on a k-mesh, and lined up by the potential at its inner atoms. They are the bulk material's, and lack a thin layer's confinement, though a monolayer's are those of the lone sheet. A crystal's have r²SCAN's shift from spin–orbit coupling, which nothing else has, and a glass's lie in the tails of its bands. Against 10 measured activation energies of H₂'s reaction with dangling bonds and of the H's loss, with zero-point terms, HSE06 was 0.35 eV off on average (16% of their size). That missed our marks, but beat predicting no change between like cases. The others' mean misses were: HISS 0.36 eV (17%), r²SCAN 0.39 eV (18%). At the Si and Ge of a channel, its barriers counted from H₂ in the gas were on average 0.33 eV too low (21%), and its energies to free an H atom 0.48 eV too high (18%). Some of the measured barriers count from H₂ dissolved in the oxide, which could move that first error by 0.1 eV (6%) either way. Those are all in Si, SiGe, SiC or SiO₂, and no other material's, passivant's or step's energy was checked. r²SCAN's anharmonic X–H stretches were on average 2.6% from 12 measured ones, some of them on free surfaces. That failed our check, as it did no better between like cases than predicting no change. Against 10 measured levels of dangling bonds at Si and SiC under SiO₂, HSE06 was 0.58 eV off on average (28% of the gap). That failed our check, as it did no better between like cases than predicting no change. On Si its +1/0 levels were on average 0.31 eV too low (28%), and its 0/−1 levels 0.13 eV too high (12%). Against 46 measured levels of main-group defects in bulk crystals, placed in the middle of such stacks' channels, HSE06 gave a value for 43, and was 0.13 eV off on average (7% of the gap). That missed our marks, but beat predicting no change between like cases. Against 24 measured levels of transition metals placed likewise, HSE06 was 0.18 eV off on average (13% of the gap). That passed our check. Against 9 measured levels in insulators, which are less surely assigned, HSE06 gave a value for 7, and was 0.54 eV off on average (8% of the insulator's calculated gap), mostly too low. That missed our marks, but beat predicting no change between like cases. Against 36 measured valence offsets at insulators, HSE06 was 0.73 eV off on average (36% of their size), mostly too low. That missed our marks, but beat predicting no change between like cases. HSE06's isotropic hyperfine couplings were a median of 22% from 9 measured ones. That missed our marks, but beat predicting no change between like cases."], "members": [{"member": "2 H", "note": "In HSE06's charge +4 the passivant has left the vacancy's neighbours, and bonds only to O61 and O99. That charge's energies and levels are those of the open vacancy with the passivant beside it. Bare: In HSE06's charge +2 the stack has rebonded well beyond the defect, and an atom over 5 Å away has moved by over 1 Å. Its energy and levels include that rearrangement. With the passivant: In r²SCAN charge +4 lies 0.13 eV lower, by its relaxation alone, once the defect has moved to a site nearby, which isn't counted here. With the passivant: In HSE06's charge +4, +2 and 0 the stack has rebonded well beyond the defect, and an atom over 5 Å away has moved by over 1 Å. Its energy and levels include that rearrangement."}, {"member": "N", "note": "Bare: In HSE06's charge +2 the stack has rebonded well beyond the defect, and an atom over 5 Å away has moved by over 1 Å. Its energy and levels include that rearrangement. With the passivant: In HSE06 these atoms have left their sites in the clean stack, by up to 2.4 Å: in charge +5, O204. The energies and levels of such a charge include that rearrangement. With the passivant: In charge +4 the atoms ended in different forms in HSE06 and r²SCAN, so part of their difference is one of structure. With the passivant: In HSE06's charge +5, +4, +3, +2 and +1 the stack has rebonded well beyond the defect, and an atom over 5 Å away has moved by over 1 Å. Its energy and levels include that rearrangement. ", "TASK": 0.3, "r²SCAN": 0.45}]}]}